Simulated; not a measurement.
{"property": "adsorption energy", "adsorbate": "SiH2Cl2", "adsorbate_name": "dichlorosilane", "adsorbate_formula": "H2Cl2Si", "surface": "TiN(111), with a full layer of NH in the places of the next N", "series": ["Adsorption of the chlorosilanes on TiN(111), with a full layer of NH in the places of the next N, changing the number of Cl", "Adsorption of the disubstituted silanes, SiH2X2, on TiN(111), with a full layer of NH in the places of the next N, changing the group X", "Adsorption of SiH2Cl2 on NHx-ended nitrides, changing the nitride", "Adsorption of SiH2Cl2 on TiN(111), changing how the surface is ended"], "definition": "The energy of the slab with one adsorbate, less those of the relaxed clean slab and the free adsorbate, so that a negative one means binding. It has no zero-point, thermal or spin–orbit term.", "method": "Plane-wave PAW DFT, with a dipole correction and Gaussian smearing of 0.2 eV, extrapolated to none. r²SCAN+rVV10 relaxed the slabs at a cutoff of 570 eV with a shifted 2×2 mesh, and their energies are single points with a shifted 3×3 mesh. rev-vdW-DF2 and vdW-DF2 each relaxed the lowest structure and its references again, with no search of its own (so a looser form may be lower in it) and with the slab scaled to its own lattice, at 510 eV (570 for vdW-DF2). The free adsorbate is in a box, at Γ with 0.01 eV of smearing. The DFT code's cutoffs are the middle of a smooth edge, and its single points have its search for lower electronic states. The slab's runs have no spin.", "slab": "The slab was cut from the bulk crystal, with 7 atomic layers, of which 4 are Ti. The lowest 3 are held at the bulk's places. A held layer of O covers its back. Its cell has 48 Ti, 48 N, 12 H and 12 O, and one adsorbate on one side, which is 1.08 per nm².", "search": "The learned potential PET-MAD with D3 and another learned potential proposed poses from 208 starts and 48 further moves. DFT took a few steps in 10 trials, and went on to relax 4. The search was for the whole molecule, and didn't look for its reactions, whose products may lie much lower. Starts were put in contact, so a barrier may lie between the gas and a structure here.", "known_errors": "This sort of face wasn't checked against measurements. On others r²SCAN+rVV10 mostly bound small adsorbates too strongly, with mean errors of 23% for atoms, radicals and CO on bare metals, 31% for other molecules there and 41% on bare conducting compounds. Against the RPA on its own structures, on Cu, Ru, Mo and TiN, r²SCAN+rVV10 bound molecules more strongly by 0.42 eV on average (44%, in 38 cases), and atoms and radicals by 0.45 eV (12%, in 17). rev-vdW-DF2 did so by 21% and 13%. In 70 random cases, two searches that were at least as thorough as this one differed by over 0.05 eV in five (by up to 1.2 eV, or about 50%), and in a sixth only one of them found a minimum with the molecule whole. So a lower structure is missed in a few per cent or more. In 25 cases, 1.3 to 2 times the area moved the energy by 0.02 eV on average (1%), and 0.19 at most. On ten metallic faces two more held layers moved CO's and O's energies by 0.06 eV on average (2%), and by 0.13 at most.", "notes": ["The full, ordered layer is an idealised ending."], "adsorption_energy_eV": {"r²SCAN+rVV10": -0.35, "rev-vdW-DF2": -0.31, "vdW-DF2": -0.34}, "agreement": "The 3 functionals agree on the sign. They span 0.04 eV, or 11% of r²SCAN+rVV10's value.", "in_r²SCAN+rVV10": {"geometry": {"about": "A bond here is a distance within 0.4 Å of the sum of two covalent radii, or 0.3 Å with H.", "binding": "No atom of it is within bonding distance of the surface, and it has no ordinary hydrogen bond.", "pair_that_comes_nearest_to_a_bond_ang": {"adsorbate Cl to surface H": 2.8}, "height_of_its_lowest_Cl_over_the_outermost_N_ang": 3.37, "its_most_changed_bonds_free_and_adsorbed_ang": {"Si–Cl": [[2.04, 2.045], [2.04, 2.044]], "Si–H": [[1.473, 1.474], [1.473, 1.473]]}, "largest_move_in_the_slab_but_for_H_ang": {"Ti": 0.02}, "shortest_distance_to_its_periodic_images_ang": 7.55}, "parts_of_the_energy_eV": {"straining_the_slab": 0.01, "straining_the_adsorbate": 0.0, "joining_the_two_in_those_shapes": -0.36}, "rVV10's_term_within_the_whole_eV": -0.26, "bader_charges_e": {"net_on_the_adsorbate's_atoms": 0.0}, "dipole_of_the_free_adsorbate_debye": 1.12, "work_function_clean_and_covered_eV": [2.49, 2.45], "vibrations": {"about": "Harmonic and unscaled. The slab is fixed. Modes against the surface are rough, and those under 100 cm⁻¹ aren't listed.", "free_per_cm": [2277, 2264, 956, 874, 713, 596, 584, 522, 186], "adsorbed_per_cm": [2275, 2256, 943, 866, 713, 593, 571, 516, 184], "change_of_zero_point_energy_on_adsorption_eV": 0.01}, "structure": {"about": "In Å, from the slab's nearest atom, with z along the outward normal.", "cell_ang": [[10.347, 0.0, 0.0], [-5.174, 8.961, 0.0], [0.0, 0.0, 31.0]], "adsorbate": ["Si 0.38 -1.54 2.61", "H -0.15 -1.57 3.99", "H -0.68 -1.57 1.59", "Cl 1.58 -3.17 2.36", "Cl 1.46 0.17 2.38"], "nearest_atoms_of_the_slab": ["H 0.00 0.00 0.00", "H 0.01 -3.16 0.00", "H -2.63 -1.58 0.01", "H 2.57 1.40 0.00", "H 2.57 -4.56 0.00", "H 2.61 -1.58 0.01", "N -0.01 -3.07 -1.01", "N -0.01 -0.07 -1.01", "N -2.60 -1.57 -1.01", "N 2.58 -4.56 -1.01", "N 2.58 1.42 -1.01", "N 2.58 -1.57 -1.00", "H -2.60 1.41 0.01", "H 0.00 2.90 0.01", "H -2.60 -4.57 0.01"]}}, "as_the_other_functionals_relaxed_it": {"rev-vdW-DF2": {"lattice_longer_by_percent": 0.1, "distance_from_its_Cl_to_H_ang": 2.81}, "vdW-DF2": {"lattice_longer_by_percent": 2.5, "distance_from_its_Cl_to_H_ang": 2.84}}, "orbital_levels_from_the_vacuum_eV": {"about": "An empty level within 1.2 eV of the vacuum is left out.", "r²SCAN+rVV10": {"free_adsorbate": {"highest_filled": -8.08}}}, "runs_below": "They are those on the slab with its adsorbate, and any that ran out of memory. The references' had like inputs, and are left out with their warnings. The first steps were stopped after six on purpose, which the DFT code can call a failure.", "run_times": ["relaxations with a learned potential, and not DFT (125 atoms): 20 s on one shared H100.", "search for poses with the learned potential PET-MAD-S 1.6.0 and D3 (125 atoms): 902 s on 16 vCPUs (AMD EPYC).", "r²SCAN+rVV10 first steps from several poses in the DFT code, 3 runs (125 atoms): 475 to 1,130 s each on 8 vCPUs (AMD EPYC).", "r²SCAN+rVV10 relaxation, 4 runs (125 atoms): 93 to 849 s each on 8 vCPUs (AMD EPYC).", "r²SCAN+rVV10 forces at displaced structures, for vibrations, in the DFT code (125 atoms): 3,158 s on 8 vCPUs (AMD EPYC).", "run in the DFT code that needed more memory, 2 runs: 398 to 700 s each on 8 vCPUs (AMD EPYC).", "r²SCAN+rVV10 single point (125 atoms): 406 s on 16 vCPUs (AMD EPYC).", "r²SCAN+rVV10 single point, 2 runs (125 atoms): 547 to 558 s each on 8 vCPUs (AMD EPYC).", "rev-vdW-DF2 relaxation (125 atoms): 608 s on 8 vCPUs (AMD EPYC).", "rev-vdW-DF2 single point (125 atoms): 176 s on 8 vCPUs (AMD EPYC).", "vdW-DF2 relaxation (125 atoms): 909 s on 8 vCPUs (AMD EPYC).", "vdW-DF2 single point (125 atoms): 172 s on 8 vCPUs (AMD EPYC)."]}